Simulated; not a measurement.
{"formula": "Sr12Zn5In", "space_group": "Immm", "property": "magnetic ground state among collinear orders", "method": {"name": "r²SCAN", "program": "dft", "known_error": "On metals with no moment on V to Ni or in an f shell in our tests, it told rightly whether a magnet has a net moment or is an antiferromagnet in 4 of 7, gave moments to 7 of 18 that have no magnetic order, and made weak magnets' moments several times too large. Its competing phases and elements may have used any of our builds. Put on one zero, their energies agreed within 0.13 meV per atom in nine of ten, but about one magnetic run in fifty ended in another state."}, "notes": ["The moments are spins alone, and a site's is that within a sphere whose radius is about 0.4 of its atom's shortest bond.", "A label such as Sr1 counts that element's sites, in the structure's order.", "r²SCAN can give a metal moments that are too large, or that the real one lacks, and can choose the wrong order."], "caution": "Some of these results are doubtful; see the notes after them.", "structure": {"cell": {"a": 10.62, "b": 11.222, "c": 11.609}, "sites": [["Sr", "8l", 0, 0.1839, 0.2452], ["Sr", "8m", 0.3097, 0, 0.3351], ["Sr", "8n", 0.2749, 0.1766, 0], ["Zn", "2a", 0, 0, 0], ["Zn", "4g", 0, 0.338, 0], ["Zn", "4j", 0.5, 0, 0.1093], ["In", "2c", 0.5, 0.5, 0]], "relaxed_in": "r²SCAN", "starting_structure": "a calculated one from the Alexandria database"}, "values": {"magnetic_order": "ferromagnetic", "kind_of_order_is_decided_in_this_method": false, "net_moment_μB_per_formula_unit": 0.26, "magnetisation_T": 0.004, "site_moments_μB": {"Sr1": 0.04, "Zn1": 0.05, "Zn2": -0.25, "In": 0.05}, "spin_polarisation_at_fermi_level_percent": -5, "list_of_orders": [{"order": "parallel spins", "energy_meV_per_magnetic_atom": 0}, {"order": "spins opposed in none of the Zn2–Zn2 pairs at 3.64 Å, none at 7.59 Å and 1/4 at 8.11 Å", "energy_meV_per_magnetic_atom": 7.2}, {"order": "spins opposed in none of the Zn2–Zn2 pairs at 3.64 Å, none at 7.59 Å and half at 8.11 Å", "energy_meV_per_magnetic_atom": 33}, {"order": "spins opposed in none of the Zn2–Zn2 pairs at 3.64 Å, all at 7.59 Å and half at 8.11 Å", "energy_meV_per_magnetic_atom": 34}, {"order": "spins opposed in all of the Zn2–Zn2 pairs at 3.64 Å, all at 7.59 Å and none at 8.11 Å", "energy_meV_per_magnetic_atom": 46}]}, "ground_state": {"method": "r²SCAN", "program": "dft", "energy_above_hull_meV_per_atom": 26}, "notes_on_the_results": {"notes": ["By their coarse meshes of k-points, the list's energies can be several meV off.", "The polarisation is averaged over about 0.1 eV, and is negative since it favours the minority spin.", "The magnetic order is undecided, since the lowest states are too close to rank with confidence. The values are for one of them. The opposed moments on Zn are too small to count in the order's name, and over 0.5 μB they would make it ferrimagnetic.", "This is the lowest state found from ten collinear starts. The list's distances and energies, per magnetic atom, are from rougher runs with fewer k-points, on the structure relaxed from parallel spins. With the two compared states relaxed and with the full k-points, the best other state lies 0.7 meV per magnetic atom higher. The best other state turns over less often than the simplest orders do, as with two layers up and two down, or unevenly, as with one spin in four. Against parallel spins, the lowest of the simplest lies at +27 meV per magnetic atom with the full k-points. The list leaves out further states, from +73 up. The atoms that count as magnetic here are 2/5 of the Zn."]}}